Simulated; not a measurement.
{"formula": "Rb2SnAs2", "space_group": "Ibam", "property": "infrared spectrum", "method": {"name": "r²SCAN+rVV10, from the harmonic vibrations at Γ and the Born charges, with the response to a field in r²SCAN", "program": "dft", "known_error": "In our tests of r²SCAN on 200 measured infrared and Raman lines of 41 crystals, half of the frequencies were within 1.6% and nine in ten within 7%, soft ones worst, but no intensity was compared with a measurement."}, "notes": ["By symmetry, the optical modes are 4Ag + 5B1g + 3B2g + 3B3g, seen in Raman spectra alone; 2B1u + 4B2u + 4B3u, seen in infrared spectra alone; and 2Au, seen in neither.", "Only a few kinds of bond are examined in naming a mode's motion, so it may also stretch others.", "The lines are at their harmonic, transverse frequencies. Stability away from Γ wasn't calculated. Intensities are areas, averaged over directions and for a mole of the formula as it's written. A relative one has the largest as 100, and is null where symmetry forbids the line. Brackets give the direction of the field that is absorbed. Only the main shares of the kinetic energy are given.", "The values leave out spin–orbit coupling.", "The remaining notes are on the crystal's structure and ground state.", "The gap in r²SCAN+rVV10 is typically 20 to 30% too narrow, by our tests."], "structure": {"cell": {"a": 7.422, "b": 14.014, "c": 6.904}, "sites": [["Rb", "8j", 0.1599, 0.3548, 0], ["Sn", "4a", 0, 0, 0.25], ["As", "8j", 0.1826, 0.104, 0]], "relaxed_in": "r²SCAN+rVV10", "starting_structure": "a measured one from the Crystallography Open Database"}, "values": {"infrared_active_lines": 10, "strongest_line_cm-1": 184, "its_intensity_km_per_mol": 428, "total_intensity_km_per_mol": 712, "highest_polar_longitudinal_frequency_cm-1": 234, "lines": [{"frequency_cm-1": 44, "symmetry": "B3g", "relative_intensity": null, "raman_active": true, "kinetic_energy": "Rb 96%"}, {"frequency_cm-1": 52, "symmetry": "B1u (∥ c)", "relative_intensity": 11, "raman_active": false, "kinetic_energy": "Rb 61%, As 21%, Sn 17%"}, {"frequency_cm-1": 57, "symmetry": "B3u (∥ a)", "relative_intensity": 0, "raman_active": false, "kinetic_energy": "Rb 85%"}, {"frequency_cm-1": 58, "symmetry": "Ag", "relative_intensity": null, "raman_active": true, "kinetic_energy": "Rb 59%, As 41%"}, {"frequency_cm-1": 58, "symmetry": "B1g", "relative_intensity": null, "raman_active": true, "kinetic_energy": "As 85%, Rb 15%"}, {"frequency_cm-1": 59, "symmetry": "Au", "relative_intensity": null, "raman_active": false, "kinetic_energy": "Rb 100%"}, {"frequency_cm-1": 60, "symmetry": "B2g", "relative_intensity": null, "raman_active": true, "kinetic_energy": "Rb 84%"}, {"frequency_cm-1": 64, "symmetry": "B1g", "relative_intensity": null, "raman_active": true, "kinetic_energy": "Rb 98%"}, {"frequency_cm-1": 64, "symmetry": "B2u (∥ b)", "relative_intensity": 2, "raman_active": false, "kinetic_energy": "Rb 85%"}, {"frequency_cm-1": 77, "symmetry": "Ag", "relative_intensity": null, "raman_active": true, "kinetic_energy": "Rb 74%, As 26%"}, {"frequency_cm-1": 80, "symmetry": "B2u (∥ b)", "relative_intensity": 0, "raman_active": false, "kinetic_energy": "As 74%, Sn 19%"}, {"frequency_cm-1": 80, "symmetry": "B3g", "relative_intensity": null, "raman_active": true, "kinetic_energy": "Sn 56%, As 41%"}, {"frequency_cm-1": 81, "symmetry": "B2g", "relative_intensity": null, "raman_active": true, "kinetic_energy": "Sn 50%, As 34%, Rb 16%"}, {"frequency_cm-1": 81, "symmetry": "B1g", "relative_intensity": null, "raman_active": true, "kinetic_energy": "Rb 83%, As 15%"}, {"frequency_cm-1": 83, "symmetry": "B3u (∥ a)", "relative_intensity": 13, "raman_active": false, "kinetic_energy": "As 58%, Rb 42%"}, {"frequency_cm-1": 94, "symmetry": "Ag", "relative_intensity": null, "raman_active": true, "kinetic_energy": "Rb 67%, As 33%"}, {"frequency_cm-1": 101, "symmetry": "B2u (∥ b)", "relative_intensity": 9, "raman_active": false, "kinetic_energy": "Rb 69%, As 26%"}, {"frequency_cm-1": 104, "symmetry": "B3u (∥ a)", "relative_intensity": 2, "raman_active": false, "kinetic_energy": "As 46%, Rb 34%, Sn 20%"}, {"frequency_cm-1": 144, "symmetry": "B1g", "relative_intensity": null, "raman_active": true, "kinetic_energy": "As 49%, Sn 48%"}, {"frequency_cm-1": 164, "symmetry": "Au", "relative_intensity": null, "raman_active": false, "kinetic_energy": "As 100%", "motion": "stretches Sn–As"}, {"frequency_cm-1": 183, "symmetry": "B3g", "relative_intensity": null, "raman_active": true, "kinetic_energy": "As 59%, Sn 41%", "motion": "stretches Sn–As"}, {"frequency_cm-1": 184, "symmetry": "B1u (∥ c)", "relative_intensity": 100, "raman_active": false, "kinetic_energy": "Sn 56%, As 44%", "motion": "stretches Sn–As"}, {"frequency_cm-1": 186, "symmetry": "B2g", "relative_intensity": null, "raman_active": true, "kinetic_energy": "As 62%, Sn 38%", "motion": "stretches Sn–As"}, {"frequency_cm-1": 196, "symmetry": "Ag", "relative_intensity": null, "raman_active": true, "kinetic_energy": "As 99%", "motion": "stretches Sn–As"}, {"frequency_cm-1": 219, "symmetry": "B3u (∥ a)", "relative_intensity": 13, "raman_active": false, "kinetic_energy": "As 57%, Sn 43%", "motion": "stretches Sn–As"}, {"frequency_cm-1": 225, "symmetry": "B2u (∥ b)", "relative_intensity": 15, "raman_active": false, "kinetic_energy": "As 55%, Sn 45%", "motion": "stretches Sn–As"}, {"frequency_cm-1": 235, "symmetry": "B1g", "relative_intensity": null, "raman_active": true, "kinetic_energy": "As 50%, Sn 50%", "motion": "stretches Sn–As"}]}, "ground_state": {"method": "r²SCAN+rVV10", "program": "dft", "energy_above_hull_meV_per_atom": 0, "magnetic_order": "none"}, "notes_on_the_results": {"notes": ["The Born charges, as means over directions and each element's atoms, are 1.19 for Rb, 2.04 for Sn and −2.21 for As. A line's dipole needn't follow from the mean Born charges, since their principal values run from 0.86 to 4.36 for Sn and from −3.34 to −1.14 for As."]}, "run_times": {"this_property": ["r²SCAN+rVV10 finite-difference Γ-point phonons with their ground state (10 atoms, 72 k-points): 81 s on 16 vCPUs (Intel Xeon).", "r²SCAN DFPT permittivity and Born charges with their ground state (10 atoms, 72 k-points, further k-points of its own for the field's response): 3.4 min on 4 vCPUs (Intel Xeon 6975P-C).", "Together these used 35 vCPU-minutes."]}}